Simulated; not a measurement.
{"subject": "Diffusion of one Cu adatom on Ni(100)", "series": ["Adatoms on Ni(100), in which the adatom changes", "Cu adatoms on metals' fcc (100) faces, in which the substrate's metal changes"], "substrate": "The cell has Ni₈₀ and one adatom, in 10.05 × 10.05 Å at 90°, and is 23.0 Å high. It was cut from the fcc crystal (a = 3.554 Å in RPBE), with close-packed rows along x, and its lowest 32 atoms are held. In RPBE the slab's moments of over 0.3 μB are all parallel. The clean slab was relaxed in each semilocal method, also from one random shake, which found nothing lower by over 0.02 eV. No other reconstruction was tried, whatever the real face does.", "method": {"RPBE": "Plane-wave PAW in the DFT code, with a cutoff of 420 eV (the middle of a smooth one), 3 × 3 k-points centred on Γ, Gaussian smearing of 0.15 eV extrapolated to zero, and a dipole correction. Spin is collinear, with a free moment. Each site and saddle is converged to 0.03 eV/Å on DFT's own forces, and each saddle's DFT curvature along its path is negative or nearly zero, unless a doubt says otherwise. Forces had an SCF tolerance of 1e-6 eV an atom, which is looser than the default. Each energy had the default, and the program's search for lower electronic states. In a magnetic slab that search keeps the order of the slab's moments.", "r²SCAN+rVV10": "Converged in the same way at its own lattice constant (-2.5%), with a cutoff of 510 eV. Its points began at RPBE's, and it had no search of its own for other sites or paths.", "search": "The learned potential PET-OMat-S v1.0.0, corrected to this case's 9 RPBE points, proposed the structures. From 5 unlike places it found 1 site and traced 1 path between sites, and 2 exchanges with one surface atom, of which DFT followed the lowest if it came within about 0.6 eV of the hops. Every energy here is DFT's, but which sites a saddle joins, and the stability of each point in other directions, rest on that corrected potential. An exchange that DFT didn't follow can still end far below the adatom's lowest site.", "left_out": "The energies have no zero-point or thermal part, and no spin–orbit coupling. The cell is neutral, and the surface has no defects but those named."}, "known_errors": ["Against 87 measured barriers on flat faces, mostly of metals, r²SCAN+rVV10's median error is 26% (0.08 eV), more often too high than too low, which misses our mark of 20%. Between cases that share an adatom or a substrate and differ by over 0.1 eV, it has the right order in 169 of 186 pairs, with a mean error of 47% of the mean difference. The measurements have errors too, and those of different laboratories sometimes differ severalfold. On the 67 that all three have, the median errors are 25% in r²SCAN+rVV10, 26% in PBEsol and 19% in RPBE.", "Against 26 measured adsorption energies of metal atoms, nearly all on metals, r²SCAN+rVV10's median error is 26% (0.53 eV; always guessing the measured median gives 15%), and it binds too strongly in 21. That misses our mark of 10%.", "A harder search from other starts, begun on another potential, was made for 24 random cases of this sort. It changed none of 31 barriers by over 0.03 eV, and 2 more had a value in only one of the searches. Rearranged structures are only met by chance, and it met one over 0.1 eV below the usual search's lowest in 1 of those cases. In one its lowest site was 1.6 eV (20%) higher.", "In 15 random cases on flat metals, two more layers with a finer k-mesh and more vacuum changed barriers by a mean of 0.01 eV (2% of their mean size) and at most 0.03 eV, and adsorption energies by a mean of 0.04 eV (1% or less of their mean size) and at most 0.14 eV. In 1 case the larger cell gave no barrier. In one more the two cells' lowest sites were unlike structures, 2.8 eV apart.", "In 11 random cases on flat metals, a wider cell changed barriers by a mean of 0.01 eV (3% of their mean size) and at most 0.07 eV, and adsorption energies by a mean of 0.04 eV (1% of their mean size) and at most 0.11 eV. In one more the two cells' lowest sites were unlike structures, 1.1 eV apart."], "meanings": "An adsorption energy is from the clean slab and the free atom, and is negative where the atom binds. A barrier for hopping is the highest saddle on the lowest route that was found from the adatom's lowest site to a copy of it, less that site's energy. A structure counts as rearranged, and not as a site, if an atom of the slab has left its place, or if the adatom lies over 2 Å below where it would touch the slab from above (by covalent radii).", "energies_eV": {"barrier for hopping, in the easiest direction": {"RPBE": 0.482, "r²SCAN+rVV10": 0.582}, "adsorption energy": {"RPBE": -2.788, "r²SCAN+rVV10": -3.733}}, "rates_per_second": {"about": "At 25, 100, 250 and 400 °C, for crossing one copy of that saddle from the site that its barrier counts from, by transition-state theory with no tunnelling or recrossing. Every method takes RPBE's prefactors, which treat the adatom alone, on a held slab, as a quantum harmonic oscillator. The prefactors haven't been checked against measurements, and an error of 0.1 eV in a barrier changes a rate 49-fold at 25 °C and 5.6-fold at 400 °C.", "hopping, in the easiest direction": {"prefactor": "3.1e12, 3.1e12, 3.1e12, 3.1e12 (from vibrations of 3.3, 3.3 and 4.8 THz at the site, and 3.2 and 5.3 THz across the saddle)", "RPBE": "2.2e4, 9.6e5, 7.0e7, 7.6e8", "r²SCAN+rVV10": "4.5e2, 4.3e4, 7.6e6, 1.4e8"}}, "routes_in_RPBE": {"barrier for hopping, in the easiest direction": "Routes of this height span the whole plane. On the corrected potential one of them has 1 move, of 2.5 Å, and advances by (2.5, 0.0) Å."}, "sites_and_saddles_in_RPBE": {"lowest site": {"place": "a fourfold hollow", "nearest_neighbours_A": "4 Ni at 2.45", "height_over_the_clean_slab's_outermost_atom_A": 1.67, "most_displaced_atom_of_the_slab": "Ni, by 0.03 Å", "adatom's_Bader_charge_e": 0.01, "adatom's_Hirshfeld_moment_muB_along_the_top_layer's": 0.02, "change_in_the_work_function_eV": -0.22, "atoms_around_the_adatom_A": "Cu 0.00 0.00 0.00; Ni -1.28 1.28 -1.66; Ni 1.28 -1.28 -1.66; Ni -1.28 -1.28 -1.66; Ni 1.28 1.28 -1.66; Ni 0.00 0.00 -3.38"}, "saddle of the hop": {"energy_over_the_lowest_site_eV": 0.482, "place": "a bridge", "nearest_neighbours_A": "2 Ni at 2.34", "height_over_the_clean_slab's_outermost_atom_A": 1.91, "most_displaced_atom_of_the_slab": "Ni, by 0.06 Å", "adatom's_Bader_charge_e": 0.05, "adatom's_Hirshfeld_moment_muB_along_the_top_layer's": 0.03, "change_in_the_work_function_eV": -0.31, "adatom's_rough_share_of_the_motion_along_the_path": 0.96, "atoms_around_the_adatom_A": "Cu 0.00 0.00 0.00; Ni 1.30 0.00 -1.95; Ni -1.30 0.00 -1.95; Ni 1.25 -2.49 -1.88; Ni 1.25 2.49 -1.88; Ni -1.26 2.50 -1.88; Ni -1.26 -2.50 -1.88; Ni -0.01 1.26 -3.63; Ni -0.01 -1.26 -3.63"}}, "clean_surface": {"work_function_eV": {"RPBE": 4.72, "r²SCAN+rVV10": 5.06}, "top_layer's_d_band_centre_from_the_Fermi_level_eV": {"RPBE": {"Ni": -1.35}}, "largest_Hirshfeld_moment_of_an_atom_muB": {"RPBE": 0.75, "r²SCAN+rVV10": 0.79}}, "free_atom": {"moment_muB": {"RPBE": 1.0, "r²SCAN+rVV10": 1.0}}, "run_times": ["r²SCAN+rVV10 relaxation of a bulk metal in the DFT code (1 atoms): 9 s on 8 vCPUs (AMD EPYC).", "r²SCAN+rVV10 relaxation of a clean slab (80 atoms): 512 s on 16 vCPUs (AMD EPYC).", "RPBE relaxation of a bulk metal in the DFT code (1 atoms): 8 s on 8 vCPUs (AMD EPYC).", "RPBE relaxation of a clean slab, 2 runs (80 atoms): 27 to 224 s each on 16 vCPUs (AMD EPYC).", "search for sites and paths on the learned potential PET-OMat-S v1.0.0 (81 atoms): 63 s on 8 vCPUs (AMD EPYC).", "RPBE single points that steer the search in the DFT code, 3 runs (81 atoms): 61 to 180 s each on 16 vCPUs (AMD EPYC).", "search for sites and paths on the learned potential PET-OMat-S v1.0.0, corrected to the DFT points so far, 5 runs (81 atoms): 43 to 156 s each on 8 vCPUs (AMD EPYC, Intel Xeon).", "RPBE points that settle a minimum, and its search for lower states, in the DFT code (81 atoms): 242 s on 16 vCPUs (AMD EPYC).", "RPBE points that settle a saddle, and its search for lower states, in the DFT code (81 atoms): 250 s on 16 vCPUs (AMD EPYC).", "RPBE single point of a clean slab, with the search for lower states, in the DFT code (80 atoms): 217 s on 16 vCPUs (AMD EPYC).", "RPBE states of a free atom in the DFT code (1 atoms): 11 s on 8 vCPUs (AMD EPYC).", "RPBE single points for the adatom's vibrations in the DFT code, 2 runs (81 atoms): 259 to 269 s each on 16 vCPUs (AMD EPYC).", "r²SCAN+rVV10 single point of a clean slab, with the search for lower states, in the DFT code (80 atoms): 424 s on 16 vCPUs (AMD EPYC).", "r²SCAN+rVV10 states of a free atom in the DFT code (1 atoms): 30 s on 8 vCPUs (AMD EPYC).", "r²SCAN+rVV10 points that settle a minimum, and its search for lower states, in the DFT code (81 atoms): 534 s on 16 vCPUs (AMD EPYC).", "r²SCAN+rVV10 points that settle a saddle, and its search for lower states, in the DFT code (81 atoms): 663 s on 16 vCPUs (AMD EPYC)."]}